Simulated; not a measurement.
{"guest": "Br", "face": "CoSi(100)", "about": "Br in place of Co, from the face inwards. That bears on whether it gathers at the face of a growing film of CoSi, or is buried in it. The face was cut from the crystal with a = 4.42 Å, with Co and Si outermost. In r²SCAN+rVV10 a thinner clean slab has a lower magnetic state, which isn't used.", "method": "Plane-wave PAW DFT in VASP 6.6.1, with its usual datasets at 450 eV. rev-vdW-DF2 made the structures, from the proposals of the learned potential PET-MAD. RPBE, BEEF-vdW and r²SCAN+rVV10 are single points on those, with all lengths scaled to each one's own lattice. The face is an ideal one, in a small cell with no other defect, and energies are electronic unless they say otherwise. The slab is Co40Si40, 9.7 Å thick with its lowest 24 atoms held, in a cell of 0.78 nm² by 23.3 Å. Its k-mesh is 3×3 for structures and 4×4 shifted for energies, which are extrapolated from a Gaussian smearing of 0.2 eV, and have a dipole correction. The slab's runs have no spin, and each state was tested for a magnet from one start in rev-vdW-DF2. Against rev-vdW-DF2's, lengths are +0.9% in RPBE, +0.3% in BEEF-vdW, -0.9% in r²SCAN+rVV10. The guest is counted from HBr less ½ H2, in the gas, and the atom that it replaces from ferromagnetic solid Co, which needn't be in equilibrium with this compound.", "search": "One Co atom was replaced in each of 4 of its planes. At each site, PET-MAD relaxed 32 starts up to 1.5 Å off the site, and DFT the lowest one or two that stayed within 2.4 Å of it and left the other atoms on theirs. Any structure in which whole planes of the film had slid was set aside, even if lower, since these values are for the unfaulted film. The guest may be lower between the atoms, on top of the face, or where a neighbour has filled the site, none of which is sought here, and nor is any barrier.", "known_errors": ["Our check against measurements, mostly quoted ones, had only lone atoms in pure metals, with no halogen and only two on a lattice site. It added the interstitials' zero-point energies. For the deepest H's energy against the enthalpy of solution in the bulk, in 14 cases (H), rev-vdW-DF2 was off by a mean 0.11 eV (24% of their mean size), and by 21% in the changes between them, which met our mark. The first figure is 42% in RPBE, 52% in BEEF-vdW and 23% in r²SCAN+rVV10. For the face's state against the deepest, beside the enthalpy of segregation, in 15 cases (C, S, Si and H), rev-vdW-DF2 was off by a mean 0.29 eV (23% of their mean size), and by 56% in the changes between them, which missed our mark. The first figure is 25% in RPBE, 25% in BEEF-vdW and 30% in r²SCAN+rVV10. Those on a lattice site were off by 0.70 eV (50%) and 0.75 eV (79%), against measurements that we had marked beforehand as weak.", "In random samples, the differences between a case's states and tops moved by a mean 0.01 eV (1% of their mean size) and at most 0.10 eV, in 174 cases, with two more k-points each way in rev-vdW-DF2. Lone atoms' formation energies then moved by a mean 0.01 eV (1% of their mean size) and at most 0.14 eV, in 171 cases. The Bader charges' grid wasn't tested.", "Our DFT code, a second code with its own datasets, differed on the energies between states and tops by a mean 0.02 eV (1% of their mean size) and at most 0.14 eV, in 122 cases, and in r²SCAN+rVV10 by a mean 0.02 eV (1% of their mean size) and at most 0.15 eV, in 122 cases. It didn't repeat the formation energies.", "On lattice sites, a larger slab moved those differences in rev-vdW-DF2 by a mean 0.11 eV (13% of their mean size) and at most 0.53 eV, in 18 cases, and the formation energies by a mean 0.09 eV (5% of their mean size) and at most 0.59 eV, in 20 cases.", "Between the atoms, a larger slab moved those differences in rev-vdW-DF2 by a mean 0.08 eV (4% of their mean size) and at most 0.37 eV, in 9 cases, and the formation energies by a mean 0.05 eV (4% of their mean size) and at most 0.20 eV, in 9 cases.", "With three times the starts, on the same potential, 1 of 119 states and 1 of 15 tops were new or over 0.05 eV lower."], "sites": [{"site_under_the_outermost_atoms_Å": 0.1, "outcome": "No minimum was found with the guest on that site. DFT's starts ended 3 with the guest over 2.4 Å from the site."}, {"site_under_the_outermost_atoms_Å": 0.9, "outcome": "No minimum was found with the guest on that site. DFT's starts ended 2 with the guest over 2.4 Å from the site."}, {"site_under_the_outermost_atoms_Å": 3.0, "the_guest_lies": "in the site", "formation_energy_eV": {"rev-vdW-DF2": 5.86, "RPBE": 6.55, "BEEF-vdW": 6.4, "r²SCAN+rVV10": 6.61, "range": "0.75 eV, 12% of their mean size", "signs": "agree"}, "in_rev-vdW-DF2": {"move_off_the_site_Å": 0.75, "height_over_the_clean_face's_outermost_atoms_Å": -2.45, "nearest_neighbours_Å": {"Co": [2.33, 2.43, 2.71], "Si": [2.43, 2.54, 2.62, 2.73, 2.81]}, "bader_charge_e": -0.54, "largest_move_of_a_film_atom_Å": 0.92, "it_and_its_neighbours_Å": "Br 0.00 0.00 -2.45; Co 0.66 -1.58 -0.87; Si 0.82 2.23 -2.93; Co -1.50 1.89 -2.13; Si 2.45 -0.27 -1.82; Si -2.59 -0.27 -2.15; Co 1.91 0.59 -4.28; Si 0.60 -2.60 -2.99; Si -0.19 0.81 0.24"}}, {"site_under_the_outermost_atoms_Å": 4.3, "outcome": "No minimum was found with the guest on that site. DFT's starts ended 2 with one of the film's atoms moved by over 1.5 Å."}], "doubts": ["Some of these results are doubtful; see the notes after them."], "notes_on_the_results": {"doubts": ["The clean slab may be a magnet, as its test with spin gave no usable energy.", "The state at 3.0 Å isn't the lowest that was found. A structure with one of the film's atoms moved by over 1.5 Å lies 3.75 eV lower, in rev-vdW-DF2 on the structures' mesh, and such structures weren't sought for themselves."]}, "run_times": ["rev-vdW-DF2 single points on a crystal at several volumes in VASP, 2 runs (2 to 8 atoms): 432 to 525 s each on 16 vCPUs (AMD EPYC).", "RPBE single points on a crystal at several volumes in VASP, 2 runs (2 to 8 atoms): 76 to 93 s each on 16 vCPUs (AMD EPYC).", "BEEF-vdW single points on a crystal at several volumes in VASP, 2 runs (2 to 8 atoms): 399 to 598 s each on 16 vCPUs (AMD EPYC).", "r²SCAN+rVV10 single points on a crystal at several volumes in VASP, 2 runs (2 to 8 atoms): 214 to 354 s each on 16 vCPUs (AMD EPYC).", "a search with the learned potential PET-MAD, 5 runs (80 atoms): 70 to 163 s each on 16 vCPUs (AMD EPYC, Intel Xeon).", "rev-vdW-DF2 relaxation of a slab in VASP, with the learned potential PET-MAD choosing the steps, 12 runs (80 atoms): 976 to 7,195 s each on 16 vCPUs (AMD EPYC).", "rev-vdW-DF2 single point on a slab in VASP, with Bader's charges by critic2, 2 runs (80 atoms): 793 to 1,110 s each on 16 vCPUs (AMD EPYC).", "RPBE, BEEF-vdW and r²SCAN+rVV10 single points on a slab in VASP, 2 runs (80 atoms): 2,099 to 3,425 s each on 16 vCPUs (AMD EPYC, Intel Xeon).", "rev-vdW-DF2 test for spin in VASP, 2 runs (80 atoms): 2,767 to 7,568 s each on 16 vCPUs (AMD EPYC, Intel Xeon).", "rev-vdW-DF2 relaxation of a molecule, and its single points in four functionals, in VASP, 2 runs (2 atoms): 132 to 145 s each on 16 vCPUs (AMD EPYC)."]}